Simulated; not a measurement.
{"formula": "MgTiO3", "space_group": "P-1", "property": "band gap", "method": {"name": "HSE06, without phonons or spin–orbit coupling, but for the values that name the coupling", "program": "dft"}, "notes": ["HSE06's band edges were sought on its k-mesh, at points where the ground state's bands lie at or near their edges, and where its own levels pointed to a narrower gap. So a place that symmetry doesn't fix is usually taken from those bands, and is only rough.", "Coordinates of k are in the reciprocal axes of the conventional cell."], "caution": "The crystal's structure or ground state is in some doubt; see the notes after the results.", "structure": {"cell": {"a": 5.421, "b": 5.466, "c": 5.714, "alpha": 64.89, "beta": 70.92, "gamma": 71.89}, "sites": [["Mg", "2i", 0.0772, 0.451, 0.2457], ["Ti", "2i", 0.4127, 0.7496, 0.5756], ["O", "2i", 0.1643, 0.6852, 0.8716], ["O", "2i", 0.267, 0.5415, 0.4539], ["O", "2i", 0.3466, 0.1049, 0.3417]], "relaxed_in": "r²SCAN", "starting_structure": "a calculated one from the Alexandria database"}, "values": {"band_gap_eV": 5.25, "gap_type": "indirect", "valence_top_at": "Γ", "conduction_bottom_at": "near k = (0.22, 0.19, 0.24)", "least_direct_gap_eV": 5.32, "least_direct_gap_at": "Γ", "band_gap_with_spin_orbit_eV": 5.25}, "measured": ["Measured on MgTiO3 (geikielite, R-3): band gap 3.7 eV.", "Measured on MgTiO3 (R-3): band gap 3.7 eV (298 K)."], "ground_state": {"method": "r²SCAN", "program": "dft", "energy_above_hull_meV_per_atom": 134, "band_gap_eV": 3.97, "magnetic_order": "none"}, "notes_on_the_results": {"notes": ["Spin–orbit coupling doesn't change the gap in r²SCAN on this structure, and so is taken not to change HSE06's.", "The remaining notes are on the crystal's structure and ground state.", "The crystal lies 134 meV per atom above another structure of this formula, a measured one (COD 9003758) in space group R-3."], "on_the_method": {"known_error": "In our tests on 35 oxides of early transition metals to which it gave over 4 eV, HSE06's gap was always wider than the measured one, mostly an edge of absorption, by 1.0 eV on average."}}, "run_times": {"this_property": ["HSE06 single point with band energies (10 atoms, 36 k-points, bands at 9 k-points): 11 s on 16 vCPUs (AMD EPYC).", "r²SCAN+SOC single point with band energies (10 atoms, 80 k-points, with a search for the band edges over many further k-points): 10 s on 16 vCPUs (AMD EPYC).", "Together these used 5.6 vCPU-minutes.", "Of these, the runs added for a study of the band edges with spin–orbit coupling (methods run: r²SCAN+SOC) used 2.7 vCPU-minutes.", "A calculation may also rest on runs that weren't added for it."]}}